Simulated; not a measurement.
{"formula": "LaAsTe", "space_group": "Pnma", "property": "orbital make-up of the electronic states", "method": {"name": "r²SCAN+rVV10, with Löwdin's projections of the states", "program": "our DFT code", "known_error": "In our tests on 61 crystals, our DFT code and VASP agreed within 0.05 eV on a centre and 1 point on a share nine times in ten, but another choice of orbitals often changes a share by 10 to 60% of itself, and typically moves a centre by 0.1 eV, or by 0.3 for an early metal's d and 0.7 for a metal's p."}, "notes": ["Our DFT code projects the states on free atoms' orbitals, made orthogonal by Löwdin's method, and our own script averages over energy, so counts and shares are approximate.", "A shell's centre is the mean energy of the middle 80% of its filled states, over all its element's atoms, and its marks are the means around their 10% and 90% points. Its count includes its share of the bonds, so a formally empty shell has one too.", "Energies are from the valence-band top, and states are counted down to −12 eV, or −17 for La 5d, As 4s, As 4p, Te 5s and Te 5p. A shell may have gaps between its marks, so its centre is a mean and needn't be a level. Weight in a distant band can pull a mark far out, and the centre too.", "The shares of the highest filled and the lowest empty state are means over any states that are degenerate with them. Those within 0.3 eV can differ, since a flatter band nearby can outweigh that state.", "The rest of the states lies in shells that aren't named, such as most elements' outer s, or in no orbital, as between the atoms. Most metals' empty p shells aren't projected on, so their neighbours' counts and shares take in part of that weight.", "The d shell of La is wide enough to take in part of the neighbours' states, so its weight in the filled states can be too high.", "The f shell of La is empty in the free atom, so its count is mixed in from other states, and its weight in the filled states depends much on the projection.", "r²SCAN puts the empty f levels of La too low, so their share of the lowest empty states can be too high.", "These states are calculated without spin–orbit coupling, which would split Te 5p, and could mix or swap the make-up of the band edges.", "The remaining notes are on the crystal's structure and ground state.", "The ground state's two gaps alone don't show whether spin–orbit coupling has inverted the bands."], "caution": "The crystal's structure or ground state is in some doubt; see the notes after the results.", "structure": {"cell": {"a": 7.902, "b": 4.179, "c": 10.343}, "sites": [["La", "4c", 0.2233, 0.25, 0.1559], ["As", "4c", 0.0879, 0.25, 0.4615], ["Te", "4c", 0.0919, 0.25, 0.8491]], "relaxed_in": "r²SCAN+rVV10", "starting_structure": "a measured one from the Crystallography Open Database"}, "values": {"filled_shells": {"La 5d": {"electrons_per_atom": 2.0, "centre_eV": null, "lower_mark_eV": null, "upper_mark_eV": -1.0}, "La 4f": {"electrons_per_atom": 0.2, "centre_eV": -1.7, "lower_mark_eV": -5.0, "upper_mark_eV": -0.7}, "As 4s": {"electrons_per_atom": 1.7, "centre_eV": -10.33, "lower_mark_eV": -12.3, "upper_mark_eV": -6.1}, "As 4p": {"electrons_per_atom": 3.4, "centre_eV": -2.57, "lower_mark_eV": -6.1, "upper_mark_eV": -0.9}, "Te 5s": {"electrons_per_atom": 1.6, "centre_eV": -10.72, "lower_mark_eV": -11.0, "upper_mark_eV": -10.1}, "Te 5p": {"electrons_per_atom": 4.4, "centre_eV": -2.32, "lower_mark_eV": -3.9, "upper_mark_eV": -1.1}}, "shares_within_0.3_eV_of_the_valence_band_top_percent": {"As 4p": 47, "Te 5p": 31, "La 5d": 8, "La 4f": 6, "As 4s": 4, "Te 5s": 1, "the rest": 4}, "shares_within_0.3_eV_of_the_conduction_band_bottom_percent": {"As 4p": 45, "La 5d": 22, "Te 5p": 12, "La 4f": 9, "As 4s": 5, "Te 5s": 1, "the rest": 6}, "shares_of_the_highest_filled_state_percent": {"As 4p": 44, "Te 5p": 37, "La 4f": 7, "As 4s": 5, "La 5d": 2, "Te 5s": 1, "the rest": 4}, "shares_of_the_lowest_empty_state_percent": {"As 4p": 46, "La 5d": 26, "Te 5p": 7, "La 4f": 7, "As 4s": 7, "Te 5s": 1, "the rest": 7}}, "ground_state": {"method": "r²SCAN+rVV10", "program": "our DFT code", "energy_above_hull_meV_per_atom": 0, "magnetic_order": "none"}, "notes_on_the_results": {"notes": ["Part of La 5d lies far down, among the s bands, which pull its lower mark down to −9.7 eV, and can pull its centre too, which comes out at −2.96 eV, so neither is given as a value.", "The remaining notes are on the crystal's structure and ground state.", "In r²SCAN+rVV10, a gap as narrow as this crystal's is often half the real one, or less."]}, "run_times": {"this_property": ["Our DFT code, r²SCAN+rVV10 single point with density of states (12 atoms, 84 k-points, 546-point k-mesh for the density of states): 20 s on 16 vCPUs (AMD EPYC)."]}}